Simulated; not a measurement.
{"formula": "ScTiSbO6", "space_group": "P-31c", "property": "point defect", "of": {"defect": "Al on Ti's site"}, "method": {"name": "r²SCAN supercell at one k-point, searched from several starting structures in PBEsol, relaxed in VASP, given its energies by single points in our DFT code, corrected for its size, and set against HSE06's band edges", "program": "VASP 6.6.1 for the supercells' structures, with our DFT code for their energies, our DFT code for the band edges and the permittivity, and pydefect 0.10.1 for the correction", "known_error": "Twenty-four acceptors' levels were 0.26 eV from measured ones on average, and mostly too deep, and localised holes were up to 0.8 eV too deep; formation energies were 0.5 eV off for Schottky and Frenkel pairs, nearly all in halides, and a like calculation of neutral oxygen vacancies was 0.8 eV off. All those tests but the oxygen vacancies' had VASP's energies for the supercells, and not our DFT code's. The cells weren't relaxed again in our DFT code, which would usually change the energies only slightly. A capture's relaxation and emission peak are more sensitive to that."}, "notes": ["Charges from +1 to −1 were calculated, in a supercell of 72 atoms whose images lie 10.2 Å apart. There, at one mean-value k-point, away from Γ, VASP relaxed nine defect structures with PBEsol, and then, with r²SCAN, the best at each charge that the defect held. A relaxation stops, often at its first step in the second functional, once it is predicted to gain under 4 meV more in the first or 8 meV in the second, and that gain is counted. One that runs out of steps may have up to 50 meV left. The size correction (after Kumagai and Oba) uses a static permittivity of 27 to 28 by axis.", "Only the nearest neighbours are listed, so longer bonds may be left out. In such a compound of Ti, HSE06's gap may be too wide as well as too narrow, and the levels' depths err with it. The edges' error also passes into the formation energies of charged states, and of those with a shallow or localised carrier.", "The remaining notes are on the crystal's structure and ground state.", "In a wide-gap oxide of Ti, V, Nb, Ta, Mo or W, the gap in r²SCAN is typically 0 to 15% below the measured edge of absorption, by our tests."], "caution": "Some of these results are doubtful; see the notes after them.", "structure": {"cell": {"a": 5.103, "c": 9.12}, "sites": [["Sc", "2b", 0, 0, 0], ["Ti", "2c", "1/3", "2/3", 0.25], ["Sb", "2d", "2/3", "1/3", 0.25], ["O", "12i", 0.0025, 0.3497, 0.1334]], "relaxed_in": "r²SCAN", "starting_structure": "a calculated one from the Alexandria database"}, "values": {"host_band_gap_eV": 4.44, "stable_charges": [0, -1], "further_charges_may_be_stable": true, "transition_levels": [{"charges": "0/-1", "above_valence_band_eV": 1.16, "below_conduction_band_eV": 3.28, "kind": "hole localised at the defect"}], "formation_energy_with_fermi_level_at_valence_band_top_eV": {"0": 1.35, "-1": 2.51}, "formation_energy_with_fermi_level_in_mid_gap_eV": 0.29, "growth_for_these_energies": {"favours_the_defect": "most", "chemical_potentials_from_elements_at_0_K_eV": {"Al": -6.62, "Ti": -7.78}, "in_equilibrium_with": ["the phases into which the crystal would decompose, in its place", "O₂ gas at 1000 K and 1 bar", "solid TiO₂ from the Materials Project", "solid Al₂O₃ from the Materials Project"]}, "unpaired_electrons": {"0": 1, "-1": 0}, "capture_of_a_carrier": {"charge_before": 0, "captures": "electron", "zero_phonon_line_eV": 3.28, "relaxation_energy_eV": 1.22, "mean_phonon_energy_meV": 61, "huang_rhys_factor": 20.1, "classical_barrier_to_nonradiative_capture_eV": 0.86, "emission_peak_if_radiative_eV": 2.06, "emission_width_at_300_K_eV": 0.71}}, "ground_state": {"method": "r²SCAN", "program": "our DFT code", "energy_above_hull_meV_per_atom": 58, "magnetic_order": "none"}, "notes_on_the_results": {"notes": ["Aligned by the mean electrostatic potential, HSE06's valence-band top lies 0.73 eV below r²SCAN's, and its conduction-band bottom 0.53 eV above r²SCAN's, whose gap is 3.17 eV with the supercell's settings. These values leave out spin–orbit coupling, which hardly changes the ground state's gap. Unless it is said below, a deep level stays put while those edges move, so its depth changes by that edge's shift.", "The formation energies and levels are from single points in our DFT code with r²SCAN, at the same k-point, on the structures that VASP relaxed: the perfect cell's and the defect's at charges of +1, 0 and −1, and also as the trapped hole distorts it. The elements' energies are our DFT code's too, as the chemical potentials are. The structures, the spins, the orbitals that decide which states count and the relaxation that follows a capture are VASP's. So are r²SCAN's own gap and band edges above, and the energy by which the perfect crystal traps a carrier, which therefore compares only roughly with the energies here.", "At the level (0/−1) the hole is localised on a pair of O that were 2.68 Å apart. Its energy is taken from the orbital that it empties, in the distorted cell with that orbital filled, since r²SCAN would spread it out, and moves with the valence-band top from r²SCAN to HSE06. It isn't known whether the defect can turn positive, since no starting structure put a second hole into the first one's distortion.", "At a charge of −1, it has 6 O at 1.93 Å, where Ti had 6 O at 1.97 Å. At a charge of 0 the defect has the localised hole. It is shared by two O, which close from 2.68 to 2.41 Å and hold 53% and 34% of its orbital.", "These energies put the crystal 58 meV per atom above its competing phases of other formulas, so it is taken as level with them, which narrows the chemical potentials' range or fixes them.", "At a charge of 0 the defect can capture an electron from the conduction-band bottom, which frees 3.28 eV. The atoms then move, by 2.3 amu^½ Å in mass-weighted distance, and give 1.22 eV to phonons, so the emission peaks at 2.06 eV. Of that relaxation, 0.36 eV is the correction for the cell's size, mostly for the ions' polarisation beyond it. The motion and its forces are only those within the cell. By the forces that set off that motion, the phonons' mean energy is 61 meV, and so the Huang–Rhys factor is 20. That makes the band 0.64 eV wide at half its height in the cold, and 0.71 eV at 300 K. The two states' parabolas cross 0.86 eV up, which is the classical barrier to capture without light. Any error in HSE06's gap passes into these energies. Stiff modes rule the phonons' mean energy, so the Huang–Rhys factor is a lower bound. The electron is taken from its band's edge, though by this method it first traps itself in this crystal, by 0.42 eV, which would lower the zero-phonon line by as much. In our tests in GaN, this method's emission peaks were 0.15 to 0.9 eV too low.", "At a charge of +1, r²SCAN's own state would be stable. It is left out, since this method can't put a further hole's energy on the same footing as the trapped first one's, so the defect may well turn positive.", "These further numbers aren't settled. A state at a charge of +1 isn't counted, since this method can't put a further, loosely held hole on the same footing as the trapped first one. If it is counted, then by r²SCAN's own states, at +1, 0 and −1, without the trapped one, (+1/0) lies 0.80 eV above the valence-band top.", "By this method a hole also traps itself in the perfect crystal, by 0.67 eV, so no more than the rest of its depth binds it to the defect.", "O₂ is taken as no richer than at 1000 K and 1 bar, and all else is at 0 K. With the Fermi level less than 1.92 eV below the conduction-band bottom its energy is below zero, so it would form until it had pushed the Fermi level back. No growth is in equilibrium with so unstable a crystal. Its own atoms' chemical potentials are on average 0.06 eV higher than those that are used, and one element's may be many times that, which would shift the formation energies, but not the levels."]}, "run_times": {"this_property": ["Our DFT code, r²SCAN single point (18 atoms, 48 k-points): 11 s on 4 vCPUs (Intel Xeon).", "Our DFT code, HSE06 single point with band energies (18 atoms, 32 k-points, bands at 1 k-point): 31 s on 16 vCPUs (Intel Xeon).", "Our DFT code, r²SCAN single point with band energies (18 atoms, 144 k-points, bands at 4 k-points): 23 s on 4 vCPUs (Intel Xeon).", "Our DFT code, r²SCAN DFPT Γ-point phonons, permittivity and Born charges with their ground state (18 atoms, 48 k-points, further k-points of its own for the field's response): 26 s on 16 vCPUs (AMD EPYC).", "pydefect, finite-size charge corrections, 15 runs: 2 to 3 s each on 4 vCPUs (AMD EPYC), summing to 33 s.", "Our DFT code, r²SCAN single point, 5 runs (72 atoms, 1 k-point): from 26 s to 2.2 min (spin-polarised, charged cell) on 4 vCPUs (Intel Xeon), summing to 5.2 min.", "Our DFT code, r²SCAN single point with band energies (18 atoms, 144 k-points, bands at 14 k-points): 36 s on 4 vCPUs (Intel Xeon).", "Its runs, timed or not, include those on the perfect crystal, and any on an element, but not those behind its hull of competing phases."]}}